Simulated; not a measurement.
{"material": "amorphous In₇₃Al₁₃Sn₈Ga₆ oxide", "family": "amorphous oxide semiconductors", "design": {"base": "In", "second": "Al", "second_percent": 13, "third": "Ga", "third_percent": 6, "fourth": "Sn", "fourth_percent": 8}, "nominal_atomic_percent": {"Al": 5.12, "Ga": 2.36, "In": 28.74, "O": 60.63, "Sn": 3.15}, "method": "One cell of this glass, which learned potentials quenched from the melt and DFT then relaxed. One cell's values scatter about the glass's. Springs kept the hot anions from pairing. So fast a quench leaves more disorder than a real glass has, and the composition may really crystallise or unmix. VASP then calculated the cells in r²SCAN+rVV10 at one k-point, without spin. A cell counts as relaxed if no force is over 0.15 eV/Å. A learned potential proposes how the ions follow a strain or a field, and directions in which it slides are pinned. That can leave one cell's modulus a fifth too high. The moduli are Voigt's averages, an upper bound. Neighbours are counted within 1.32 times the cation's usual distance to its three nearest anions, and their means are over the cations. The mean bond length averages each kind of bond's median. The formation energy is from the elements' crystals and molecules, whose runs had their own cutoff and k-meshes, with no correction. The electrons' responses are plain r²SCAN's. ε∞ is from our DFT code, by perturbation theory on a 3×3×3 mesh, with the cells as VASP had relaxed them. The ions' part of κ is VASP's, with Born charges from a finite field at one k-point. The spectrum is VASP's, of independent electrons on a 3×3×3 mesh, with the empty bands raised by HSE06's shift. Tauc's line is fitted where α is 30,000 to 200,000 per cm, and no gap is given where it ends well below the cells' lowest transitions. The index is at 633 nm, from our DFT code's ε∞, with that spectrum's dispersion.", "check_against_measurements": {"summary": "Against measurements on dense films and bulk glasses of oxides and oxynitrides, this method's mean error, and its root-mean-square error in a change, were: density 1% low and 5% (45 cases); Young's modulus 18% low and 21% (29 cases); index 1% high and 3% (34 cases); dielectric constant κ 3% low and 37% (76 cases); Tauc gap 13% low and 23% (31 cases, and 1 with no value). Over amorphous materials of all sorts, they were 1% high and 2% for 50 bond lengths, and 1% high and 13% for 53 coordination numbers. No formation energy or thermal conductivity was compared. Those cases had ε∞ from VASP's finite field at one k-point, so the index and κ with our DFT code's ε∞ haven't been compared with measurements.", "properties": {"density": {"bar": "met", "least_change_taken_as_resolved": "12%"}, "Young's modulus": {"bar": "missed, with an error in a change of 21% (23% among films), against a bar of 11% and 64% for predicting no change", "least_change_taken_as_resolved": "26%"}, "refractive index": {"bar": "missed, with an error in a change of 4.1% among films, against a bar of 3.5% and 19% for predicting no change", "least_change_taken_as_resolved": "7%"}, "dielectric constant κ": {"bar": "missed, with an error in a change of 37% (45% among films), against a bar of 15% and 90% for predicting no change", "least_change_taken_as_resolved": "57%"}, "mean bond length": {"bar": "missed, with an error in a change of 2.7% among films, against a bar of 2% and 22% for predicting no change", "least_change_taken_as_resolved": "4%"}, "mean coordination number": {"bar": "missed, with an error in a change of 13% (15% among films), against a bar of 10% and 69% for predicting no change", "least_change_taken_as_resolved": "17%"}}}, "atoms_in_the_cell": {"Al": 5, "Ga": 3, "In": 28, "O": 60, "Sn": 3}, "density_g_per_cm3": 6.504, "youngs_modulus_gpa": 123.984, "mean_coordination": 5.513, "mean_bond_length_angstrom": 2.11, "formation_energy_ev_per_atom": -1.974, "static_dielectric_constant": 15.384, "refractive_index": 2.13, "bulk_modulus_gpa": 108.747, "shear_modulus_gpa": 47.323, "electronic_dielectric_constant": 4.303, "hse06_gap_between_levels_at_gamma_ev": 2.396, "failures": [], "structure_from_the_learned_potential": {"cubic_cell_side_angstrom": 10.789, "positions_angstrom": {"Al": [[9.989, 0.34, 0.262], [10.177, 5.354, 5.952], [9.231, 6.473, 0.06], [2.331, 6.598, 5.65], [5.686, 9.147, 7.653]], "Ga": [[5.201, 6.417, 0.882], [2.087, 4.471, 7.769], [0.543, 5.868, 3.302]], "In": [[7.552, 6.082, 8.522], [1.788, 5.95, 0.119], [10.181, 10.701, 8.191], [5.065, 8.223, 4.54], [2.077, 9.58, 10.407], [7.859, 5.862, 3.243], [7.734, 3.44, 1.005], [2.413, 8.184, 2.801], [4.791, 4.023, 9.688], [0.268, 7.377, 8.188], [10.047, 8.647, 2.208], [2.254, 0.331, 3.303], [10.567, 2.615, 2.593], [7.586, 0.146, 2.773], [3.213, 1.626, 7.937], [4.962, 9.395, 1.611], [2.384, 9.541, 6.656], [3.977, 6.896, 8.726], [10.151, 10.422, 4.927], [5.176, 0.601, 5.098], [7.957, 2.891, 4.427], [7.963, 8.269, 5.85], [5.391, 5.141, 5.909], [7.171, 2.493, 7.751], [10.164, 3.225, 9.739], [0.04, 2.454, 6.551], [5.37, 1.11, 10.199], [5.059, 3.479, 2.697]], "O": [[2.261, 2.927, 6.548], [3.631, 0.356, 6.474], [2.981, 9.912, 1.655], [0.3, 9.78, 0.654], [1.053, 9.347, 8.557], [0.829, 7.04, 1.863], [9.184, 1.973, 7.997], [6.028, 9.61, 5.985], [9.427, 6.434, 7.166], [3.223, 9.416, 4.486], [6.808, 7.034, 4.662], [4.079, 6.843, 5.843], [1.254, 5.216, 6.013], [8.691, 9.228, 3.933], [5.672, 5.972, 9.712], [3.777, 1.778, 3.833], [0.45, 1.285, 9.879], [8.893, 10.587, 9.73], [9.182, 1.224, 3.792], [3.746, 5.25, 0.519], [6.291, 5.062, 1.702], [6.93, 4.528, 7.307], [1.326, 7.838, 6.363], [6.745, 1.797, 5.774], [9.86, 6.18, 4.372], [0.612, 0.427, 6.562], [6.764, 2.185, 2.612], [6.135, 8.066, 0.56], [1.391, 1.498, 1.772], [0.704, 9.61, 3.517], [6.647, 7.661, 7.504], [6.689, 2.87, 10.102], [0.259, 3.972, 8.019], [0.964, 1.831, 4.382], [3.982, 4.39, 4.31], [3.987, 8.78, 7.917], [8.7, 10.011, 1.295], [8.369, 7.617, 9.786], [8.732, 4.835, 10.293], [4.198, 2.561, 0.738], [0.004, 6.761, 10.167], [2.755, 3.239, 9.207], [8.873, 6.921, 1.714], [2.103, 6.572, 3.97], [9.56, 3.735, 5.57], [6.597, 4.433, 4.318], [6.329, 10.749, 0.785], [0.928, 3.915, 0.319], [9.404, 1.999, 0.804], [4.481, 7.508, 2.53], [5.758, 10.132, 3.44], [3.179, 0.6, 9.882], [1.141, 4.147, 3.174], [2.002, 6.128, 8.644], [8.926, 4.017, 2.677], [4.073, 4.898, 7.675], [3.104, 7.773, 10.569], [5.166, 2.141, 8.34], [9.346, 9.504, 6.671], [6.232, 10.128, 9.001]], "Sn": [[2.395, 3.26, 4.536], [2.179, 2.265, 0.131], [7.473, 9.326, 10.427]]}}, "structure_relaxed_by_dft": {"cubic_cell_side_angstrom": 10.757, "positions_angstrom": {"Al": [[9.965, 0.329, 0.273], [10.135, 5.351, 5.923], [9.206, 6.453, 0.057], [2.307, 6.593, 5.626], [5.665, 9.134, 7.63]], "Ga": [[5.174, 6.401, 0.879], [2.082, 4.466, 7.747], [0.534, 5.837, 3.279]], "In": [[7.522, 6.052, 8.515], [1.789, 5.925, 0.104], [10.164, 10.679, 8.172], [5.048, 8.209, 4.533], [2.084, 9.539, 10.376], [7.817, 5.844, 3.232], [7.709, 3.425, 1.005], [2.404, 8.15, 2.758], [4.783, 4.011, 9.644], [0.247, 7.374, 8.155], [10.009, 8.607, 2.215], [2.248, 0.326, 3.302], [10.536, 2.605, 2.586], [7.566, 0.149, 2.769], [3.183, 1.607, 7.915], [4.956, 9.367, 1.608], [2.364, 9.525, 6.622], [3.983, 6.888, 8.665], [10.118, 10.373, 4.922], [5.175, 0.608, 5.08], [7.936, 2.88, 4.414], [7.964, 8.202, 5.855], [5.388, 5.152, 5.889], [7.151, 2.474, 7.74], [10.125, 3.212, 9.705], [0.045, 2.45, 6.52], [5.347, 1.098, 10.171], [5.027, 3.475, 2.675]], "O": [[2.259, 2.924, 6.528], [3.616, 0.37, 6.428], [2.981, 9.893, 1.644], [0.312, 9.74, 0.661], [1.056, 9.321, 8.533], [0.81, 7.011, 1.837], [9.167, 1.959, 7.96], [6.02, 9.583, 5.967], [9.365, 6.437, 7.121], [3.203, 9.382, 4.466], [6.772, 7.003, 4.661], [4.047, 6.843, 5.856], [1.235, 5.206, 5.983], [8.655, 9.181, 3.936], [5.654, 5.957, 9.695], [3.772, 1.784, 3.812], [0.456, 1.274, 9.844], [8.873, 10.559, 9.701], [9.166, 1.213, 3.786], [3.727, 5.202, 0.538], [6.28, 5.043, 1.695], [6.908, 4.504, 7.292], [1.288, 7.83, 6.323], [6.758, 1.766, 5.767], [9.817, 6.184, 4.352], [0.632, 0.415, 6.537], [6.74, 2.182, 2.609], [6.137, 8.046, 0.56], [1.385, 1.483, 1.77], [0.698, 9.573, 3.509], [6.583, 7.616, 7.493], [6.677, 2.848, 10.065], [0.244, 3.976, 7.995], [0.96, 1.822, 4.381], [3.978, 4.393, 4.309], [3.96, 8.798, 7.914], [8.684, 9.978, 1.299], [8.356, 7.603, 9.747], [8.692, 4.823, 10.25], [4.185, 2.539, 0.743], [0.007, 6.734, 10.122], [2.738, 3.236, 9.182], [8.832, 6.895, 1.707], [2.1, 6.549, 3.944], [9.535, 3.73, 5.541], [6.578, 4.415, 4.318], [6.321, 10.726, 0.791], [0.909, 3.901, 0.323], [9.376, 1.985, 0.806], [4.476, 7.472, 2.523], [5.74, 10.106, 3.431], [3.17, 0.592, 9.853], [1.154, 4.119, 3.154], [2.002, 6.14, 8.601], [8.913, 4.018, 2.664], [4.068, 4.88, 7.646], [3.119, 7.734, 10.561], [5.139, 2.126, 8.302], [9.322, 9.463, 6.679], [6.223, 10.115, 8.971]], "Sn": [[2.398, 3.252, 4.527], [2.172, 2.257, 0.135], [7.461, 9.306, 10.398]]}}, "run_times": ["r²SCAN response to a field in our DFT code, 4 runs (99 atoms): 27 to 30 s each on one H100."]}